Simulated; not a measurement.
{"formula": "ScZrNi2Sn2", "space_group": "R3m", "property": "electric field gradients and quadrupole couplings", "method": {"name": "r²SCAN", "program": "our DFT code", "known_error": "In our tests on 74 crystals, 83 quadrupole couplings of various elements lay typically 10% from the measured ones, and within 25% four times in five, though small ones can be far off."}, "notes": ["The gradients are for atoms at rest. Vzz is the tensor's principal value of largest size. A coupling is the size of eQVzz/h, for the isotope's tabulated quadrupole moment Q (Stone, IAEA, INDC(NDS)-0833, 2021). A site's number counts its element's sites in the structure's order.", "Spin–orbit coupling is left out, which can move the gradients at and beside Sn. In our tests it moved some heavy elements' by next to nothing, and Bi's in Bi₂Se₃ by over half."], "caution": "Some of these results are doubtful; see the notes after them.", "values": {"sites": {"Sc": {"Vzz_1e21_V_per_m2": -0.31, "asymmetry": 0.0, "Vzz_axis": "along c (towards a neighbouring Ni)", "isotope": "45Sc", "quadrupole_coupling_size_MHz": 1.64, "highest_NQR_line_MHz": 0.351}, "Zr": {"Vzz_1e21_V_per_m2": 0.33, "asymmetry": 0.0, "isotope": "91Zr", "quadrupole_coupling_size_MHz": 1.4, "highest_NQR_line_MHz": 0.419}, "Ni1": {"Vzz_1e21_V_per_m2": 0.05, "asymmetry": 0.0, "isotope": "61Ni", "quadrupole_coupling_size_MHz": 0.198, "highest_NQR_line_MHz": 0.099}, "Ni2": {"Vzz_1e21_V_per_m2": -0.85, "asymmetry": 0.0, "isotope": "61Ni", "quadrupole_coupling_size_MHz": 3.32, "highest_NQR_line_MHz": 1.66}, "Sn1": {"Vzz_1e21_V_per_m2": -0.8, "asymmetry": 0.0}, "Sn2": {"Vzz_1e21_V_per_m2": -0.15, "asymmetry": 0.0}}}, "structure": {"cell": {"a": 4.327, "c": 21.285}, "sites": [["Sc", "3a", 0, 0, 0], ["Zr", "3a", 0, 0, 0.4975], ["Ni", "3a", 0, 0, 0.125], ["Ni", "3a", 0, 0, 0.6221], ["Sn", "3a", 0, 0, 0.2492], ["Sn", "3a", 0, 0, 0.7481]], "relaxed_in": "r²SCAN", "starting_structure": "a calculated one from the Materials Project"}, "ground_state": {"method": "r²SCAN", "program": "our DFT code", "energy_above_hull_meV_per_atom": 9, "magnetic_order": "none"}, "notes_on_the_results": {"notes": ["The gradient at Ni1 and Ni2 is less sure than the known error says. In our repeats of gradients over 0.3 × 10²¹ V/m² that passed our other checks, our DFT code's and VASP's sizes differed by over a quarter at 17 of 48 sites of Ni and 12 of 44 of Ir, against 4% of all others.", "At Zr, Ni1, Ni2, Sn1 and Sn2, a coarser mesh of k-points may change the gradient by up to a quarter, or by 0.04 × 10²¹ V/m² where it is small."]}, "run_times": {"this_property": ["Our DFT code, r²SCAN single point with electric field gradients (6 atoms, 4,000 k-points): 22 s on 16 vCPUs (AMD EPYC).", "Our DFT code, r²SCAN single point with electric field gradients (6 atoms, 1,728 k-points): 38 s on 4 vCPUs (AMD EPYC).", "Together these used 8.4 vCPU-minutes."]}}